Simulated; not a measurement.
{"formula": "Cs2HgGeTe4", "space_group": "I-42m", "property": "refractive index and optical absorption", "method": {"name": "r²SCAN+rVV10 by independent particles, moved to HSE06's gap, without excitons, local fields, phonons or spin–orbit coupling", "program": "dft", "known_error": "In our tests on 54 crystals with direct gaps over 1.2 eV, it missed the refractive index measured below the gap by 3% on average, while Abbe numbers were about a quarter too high, and absorption near the edge was often only half the measured."}, "notes": ["If p, d or f levels of Hg and Te form a band edge, spin–orbit coupling mixes them, which can brighten a weak or forbidden transition, though not one that parity forbids, and can shrink the spread between polarisations.", "The onsets share the error of HSE06's gap. In our tests on 150 semiconductors to which it gave 1 to 4 eV, HSE06 missed the measured gap by 0.3 eV on average, and was up to about 1 eV too narrow in ionic ones.", "Coordinates of k are in the reciprocal axes of the conventional cell.", "The remaining notes are on the crystal's structure and ground state.", "Without spin–orbit coupling, a narrow gap in r²SCAN+rVV10 of a compound of Sb, Te, Hg or Tl can be too wide as well as too narrow.", "With spin–orbit coupling a gap in r²SCAN+rVV10 is usually too narrow, so it needn't be nearer the real one than the gap without."], "caution": "Some of these results are doubtful; see the notes after them.", "structure": {"cell": {"a": 9.025, "c": 7.425}, "sites": [["Cs", "4c", 0, 0.5, 0], ["Hg", "2a", 0, 0, 0], ["Ge", "2b", 0, 0, 0.5], ["Te", "8i", 0.1587, 0.1587, 0.2762]], "relaxed_in": "r²SCAN+rVV10", "starting_structure": "a calculated one, made by putting other elements into a structure from the Materials Project or the Crystallography Open Database and relaxing it with the learned potential PET-OMat"}, "values": {"refractive_index_at_long_wavelengths": 2.64, "electronic_permittivity": 6.99, "refractive_index_at_589_nm": 3.26, "refractive_index_at_589_nm_by_polarisation": {"across c": 3.1, "along c": 3.56}, "birefringence_at_long_wavelengths": 0.317, "birefringence_at_589_nm": 0.46, "abbe_number": null, "onset_of_direct_absorption_at_1_per_μm_eV": 1.8, "onset_above_band_gap_eV": 0.61, "onset_of_direct_absorption_at_10_per_μm_eV": 2.18, "direct_absorption_at_589_nm_per_μm": 7.7, "efficiency_of_an_ideal_solar_cell_0.5_μm_thick_by_direct_absorption_percent": 17.3}, "ground_state": {"method": "r²SCAN+rVV10", "program": "dft", "energy_above_hull_meV_per_atom": 1, "magnetic_order": "none"}, "notes_on_the_results": {"notes": ["Every transition is moved up by 0.47 eV, which makes the least direct gap 1.61 eV, as in HSE06. The band gap in HSE06 is 1.19 eV, and without phonons nothing is absorbed between the two.", "The transition across r²SCAN+rVV10's least direct gap, at the zone-boundary point k = (1, 0, 0), is weak: its Kane energy 2|p|²/m is 0.37 eV, as a mean over polarisations (0.56 across c and 0.00 along c). That is summed over the 2 transitions within about 0.03 eV of the lowest. The first transition at that point whose mean Kane energy is 1 eV or more lies 2.06 eV higher.", "Some polarisation reaches 1 per μm at 1.70 eV, and at 1.93 eV all of them do, a spread of 0.22 eV. By axis, it is first reached at 1.70 eV across c and 1.93 eV along c.", "Up to 9 eV, the mean ε₂, smoothed by 0.1 eV, has 5 peaks, of which the lowest in energy and the most prominent are 4.2 at 2.4 eV, 6.5 at 3.1 eV, 8.7 at 4.6 eV and 8.6 at 5.1 eV.", "Light of 589 nm lies above the direct gap, so the index there is the real part of a complex one, which we haven't tested and which can change fast with the wavelength. The mean index doesn't rise from 656 nm to 486, where it is 3.15 and 2.87, so it has no Abbe number.", "Sunlight (AM1.5G) offers 40.5 mA/cm² above the band gap of 1.19 eV, of which a film 500 nm thick on a mirror, with no reflection at its front, absorbs 21.5 by direct transitions. With only the radiative loss of a perfect absorber with that gap, a film's efficiency would be 17.3%. With so indirect a gap a real film also absorbs with a phonon's help, as silicon does, and could be far more efficient.", "Spin–orbit coupling, which is left out, narrows the least direct gap by 0.06 eV, and may move the onsets by as much."]}, "run_times": {"this_property": ["HSE06 single point with band energies (8 atoms, 45 k-points, bands at 6 k-points): 24 s on 16 vCPUs (AMD EPYC 9R45).", "r²SCAN+rVV10 single point with independent-particle optics, 2 runs (8 atoms, 5×5×5 k-mesh): 40 s (1 k-point for the optics, 15 empty bands) and 2.5 min (52 empty bands, k·p interpolation between the k-points) on 4 vCPUs.", "Together these used 19 vCPU-minutes."]}}